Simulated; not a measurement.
{"formula": "Ba2MgAg4Ge3", "space_group": "P-4m2", "property": "electric field gradients and quadrupole couplings", "method": {"name": "r²SCAN", "program": "dft", "known_error": "In our tests on 74 crystals, 83 quadrupole couplings of various elements lay typically 10% from the measured ones, and within 25% four times in five, though small ones can be far off."}, "notes": ["The gradients are for atoms at rest. Vzz is the tensor's principal value of largest size. A coupling is the size of eQVzz/h, for the isotope's tabulated quadrupole moment Q (Stone, IAEA, INDC(NDS)-0833, 2021). A site's number counts its element's sites in the structure's order."], "caution": "Some of these results are doubtful; see the notes after them.", "structure": {"cell": {"a": 4.614, "c": 11.081}, "sites": [["Ba", "2g", 0, 0.5, 0.2613], ["Mg", "1a", 0, 0, 0], ["Ag", "1c", 0.5, 0.5, 0.5], ["Ag", "1d", 0, 0, 0.5], ["Ag", "2g", 0, 0.5, 0.867], ["Ge", "1b", 0.5, 0.5, 0], ["Ge", "2g", 0, 0.5, 0.6271]], "relaxed_in": "r²SCAN", "starting_structure": "a calculated one from the Alexandria database"}, "values": {"sites": {"Ba": {"Vzz_1e21_V_per_m2": 3.57, "asymmetry": 0.77, "isotope": "137Ba", "quadrupole_coupling_size_MHz": 20.4, "highest_NQR_line_MHz": 11.2}, "Mg": {"Vzz_1e21_V_per_m2": 1.23, "asymmetry": 0.0, "Vzz_axis": "along c", "isotope": "25Mg", "quadrupole_coupling_size_MHz": 5.93, "highest_NQR_line_MHz": 1.78}, "Ag1": {"Vzz_1e21_V_per_m2": 1.31, "asymmetry": 0.0}, "Ag2": {"Vzz_1e21_V_per_m2": 1.42, "asymmetry": 0.0}, "Ag3": {"Vzz_1e21_V_per_m2": 11.7, "asymmetry": 0.06}, "Ge1": {"Vzz_1e21_V_per_m2": -2.85, "asymmetry": 0.0, "isotope": "73Ge", "quadrupole_coupling_size_MHz": 13.5, "highest_NQR_line_MHz": 2.25}, "Ge2": {"Vzz_1e21_V_per_m2": 3.77, "asymmetry": 0.81, "isotope": "73Ge", "quadrupole_coupling_size_MHz": 17.8, "highest_NQR_line_MHz": 2.81}}}, "ground_state": {"method": "r²SCAN", "program": "dft", "energy_above_hull_meV_per_atom": 120, "magnetic_order": "none"}, "notes_on_the_results": {"notes": ["At Ba, Ag1, Ag2, Ag3, Ge1 and Ge2, a coarser mesh of k-points may change the gradient by up to a quarter, or by 0.04 × 10²¹ V/m² where it is small.", "Where the asymmetry is near 1, Vzz's sign and axis say little."]}, "run_times": {"this_property": ["r²SCAN single point with electric field gradients (10 atoms, 1,620 k-points): 50 s on 16 vCPUs (Intel Xeon).", "r²SCAN single point with electric field gradients (10 atoms, 784 k-points): 35 s on 4 vCPUs (AMD EPYC).", "Together these used 16 vCPU-minutes."]}}